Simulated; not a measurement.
{"series": "N at the O vacancy of amorphous InGaZn₄O₇ in a stack of amorphous Al₂O₃ on amorphous InGaZn₄O₇, by its depth at interface 1, amorphous InGaZn₄O₇ under amorphous Al₂O₃", "what_changes": "its depth, and with it the local bonds and strain, which differ from site to site", "about": "These values are gathered from the members' own records, and the series may have further members that aren't given here. A pair of members is compared in the methods that have both. The methods disagree on it if two put it in opposite orders, each by more than any stated margin, and it's otherwise too close to tell if one is within that margin. Signs are counted likewise. A percentage is null where the mean size is within the margin. Agreement between methods doesn't show that they're right.", "quantities": [{"quantity": "the binding energy against the free atoms or radicals, in eV, with the Fermi level at mid-gap in amorphous InGaZn₄O₇", "methods_and_checks": ["Plane-wave PAW DFT, with waves that fade out about a cutoff of 510 eV and end at 561, the one k-point (¼, ¼, ¼) and 0.01 eV of Gaussian smearing. The meta-GGA r²SCAN and the screened hybrid HSE06 each relaxed all the atoms, at a fixed lattice. The learned potential PET-MAD proposed the forms. Each defect is in its lowest held charge, and a group such as OH is whole unless a note says otherwise. A layer's band edges are calculated apart, in the same functional on a k-mesh, and lined up by the potential at its inner atoms. They are the bulk material's, and lack a thin layer's confinement, though a monolayer's are those of the lone sheet. A crystal's have r²SCAN's shift from spin–orbit coupling, which nothing else has, and a glass's lie in the tails of its bands. Against 10 measured activation energies of H₂'s reaction with dangling bonds and of the H's loss, with zero-point terms, HSE06 was 0.35 eV off on average (16% of their size). That missed our marks, but beat predicting no change between like cases. The others' mean misses were: HISS 0.36 eV (17%), r²SCAN 0.39 eV (18%). At the Si and Ge of a channel, its barriers counted from H₂ in the gas were on average 0.33 eV too low (21%), and its energies to free an H atom 0.48 eV too high (18%). Some of the measured barriers count from H₂ dissolved in the oxide, which could move that first error by 0.1 eV (6%) either way. Those are all in Si, SiGe, SiC or SiO₂, and no other material's, passivant's or step's energy was checked. r²SCAN's anharmonic X–H stretches were on average 2.6% from 12 measured ones, some of them on free surfaces. That failed our check, as it did no better between like cases than predicting no change. Against 10 measured levels of dangling bonds at Si and SiC under SiO₂, HSE06 was 0.58 eV off on average (28% of the gap). That failed our check, as it did no better between like cases than predicting no change. On Si its +1/0 levels were on average 0.31 eV too low (28%), and its 0/−1 levels 0.13 eV too high (12%). On SiC those of a C adatom over a second-layer C, which may not be the measured centre, were 2.01 eV too high (62%). Against 46 measured levels of main-group defects in bulk crystals, placed in the middle of such stacks' channels, HSE06 gave a value for 43, and was 0.13 eV off on average (7% of the gap). That missed our marks, but beat predicting no change between like cases. Against 24 measured levels of transition metals placed likewise, HSE06 was 0.18 eV off on average (13% of the gap). That passed our check. Against 9 measured levels in insulators, which are less surely assigned, HSE06 gave a value for 7, and was 0.54 eV off on average (8% of the insulator's calculated gap), mostly too low. That missed our marks, but beat predicting no change between like cases. Against 36 measured valence offsets at insulators, HSE06 was 0.73 eV off on average (36% of their size), mostly too low. That missed our marks, but beat predicting no change between like cases. HSE06's isotropic hyperfine couplings were a median of 22% from 9 measured ones. That missed our marks, but beat predicting no change between like cases."], "members": [{"member": "at a depth of -0.2 Å (O215, which was bonded to two Zn, one Al and one Ga)", "note": "At mid-gap HSE06 has the charge +2 when bare, and +1 with the passivant. In HSE06's charge +5 the passivant has left the vacancy's neighbours, and bonds only to O222 and O248. The vacancy has itself moved or spread, so that charge's energies and levels include a rearrangement, which the bare defect's may lack. In HSE06's charge +4 the passivated vacancy has moved or spread, by the test that the bare one has. Such a charge's energies and levels include that rearrangement. Bare: In r²SCAN charge +2 lies 0.21 eV lower, by its relaxation alone, once the defect has moved to a site nearby, which isn't counted here. Bare: In r²SCAN charge +1 lies 0.44 eV lower, by its relaxation alone, once the defect has moved to a site nearby, which isn't counted here. With the passivant: In HSE06 these atoms have left their sites in the clean stack, by up to 2.0 Å: in charge +5, Ga4, Zn34, O118 and O228; in charge +4, N274, Zn34, O118 and O228; in charge +3, N274; in charge 0, Ga4. The energies and levels of such a charge include that rearrangement. With the passivant: In charge 0 the atoms ended in different forms in HSE06 and r²SCAN, so part of their difference is one of structure. With the passivant: In HSE06's charge +5, +4, +3 and +2 the stack has rebonded well beyond the defect, and an atom over 5 Å away has moved by over 1 Å. Its energy and levels include that rearrangement. ", "HSE06": 2.35, "HISS": 2.33, "r²SCAN": 3.35}, {"member": "at a depth of 1.0 Å (O248, which was bonded to two Ga, one Al and one Zn)", "note": "At mid-gap HSE06 has the charge +2 when bare, and +2 with the passivant. In HSE06's charge +5 the passivant has left the vacancy's neighbours, and bonds only to O203 and O114. The vacancy has itself moved or spread, so that charge's energies and levels include a rearrangement, which the bare defect's may lack. Bare: In charge 0 the atoms ended in different forms in HSE06 and r²SCAN, so part of their difference is one of structure. With the passivant: In HSE06 these atoms have left their sites in the clean stack, by up to 3.2 Å: in charge +5, +4, +3, +2 and +1, Al185 and O203. The energies and levels of such a charge include that rearrangement. ", "HSE06": 2.27, "HISS": 2.04, "r²SCAN": 3.33}, {"member": "at a depth of 2.2 Å (O123, which was bonded to four Zn)", "note": "At mid-gap HSE06 has the charge +2 when bare, and +4 with the passivant. With the passivant: In HSE06 these atoms have left their sites in the clean stack, by up to 3.4 Å: in charge +5 and +4, Zn61, O111, O122 and Al163; in charge +3 and +2, Zn61 and O122. The energies and levels of such a charge include that rearrangement. With the passivant: In HSE06's charge +5, +4 and +3 the stack has rebonded well beyond the defect, and an atom over 5 Å away has moved by over 1 Å. Its energy and levels include that rearrangement. ", "r²SCAN": 3.77}, {"member": "at a depth of 6.4 Å (O90, which was bonded to two Zn, one Ga and one In)", "note": "At mid-gap HSE06 has the charge +2 when bare, and +2 with the passivant. In HSE06's charge +5 the passivant has left the vacancy's neighbours, and bonds only to O88 and O112. The stack's own O88 lies within 1.2 Å of the vacant site, so that charge's energies and levels aren't those of an open vacancy. Bare: In charge +2 and +1 the atoms ended in different forms in HSE06 and r²SCAN, so part of their difference is one of structure. With the passivant: In HSE06 these atoms have left their sites in the clean stack, by up to 2.8 Å: in charge +5, Zn64 and O88; in charge +4, N274 and O88; in charge +3, +2 and +1, O88. The energies and levels of such a charge include that rearrangement. With the passivant: In charge +5 and +4 the atoms ended in different forms in HSE06 and r²SCAN, so part of their difference is one of structure. With the passivant: In HSE06's charge +5 and +4 the stack has rebonded well beyond the defect, and an atom over 5 Å away has moved by over 1 Å. Its energy and levels include that rearrangement. ", "HSE06": 2.63, "HISS": 2.51, "r²SCAN": 3.05}]}, {"quantity": "the energy that passivation takes up, in eV, with atoms exchanged with their elements and the Fermi level at mid-gap in amorphous InGaZn₄O₇", "methods_and_checks": ["Plane-wave PAW DFT, with waves that fade out about a cutoff of 510 eV and end at 561, the one k-point (¼, ¼, ¼) and 0.01 eV of Gaussian smearing. The meta-GGA r²SCAN and the screened hybrid HSE06 each relaxed all the atoms, at a fixed lattice. The learned potential PET-MAD proposed the forms. Each defect is in its lowest held charge, and a group such as OH is whole unless a note says otherwise. A layer's band edges are calculated apart, in the same functional on a k-mesh, and lined up by the potential at its inner atoms. They are the bulk material's, and lack a thin layer's confinement, though a monolayer's are those of the lone sheet. A crystal's have r²SCAN's shift from spin–orbit coupling, which nothing else has, and a glass's lie in the tails of its bands. Against 10 measured activation energies of H₂'s reaction with dangling bonds and of the H's loss, with zero-point terms, HSE06 was 0.35 eV off on average (16% of their size). That missed our marks, but beat predicting no change between like cases. The others' mean misses were: HISS 0.36 eV (17%), r²SCAN 0.39 eV (18%). At the Si and Ge of a channel, its barriers counted from H₂ in the gas were on average 0.33 eV too low (21%), and its energies to free an H atom 0.48 eV too high (18%). Some of the measured barriers count from H₂ dissolved in the oxide, which could move that first error by 0.1 eV (6%) either way. Those are all in Si, SiGe, SiC or SiO₂, and no other material's, passivant's or step's energy was checked. r²SCAN's anharmonic X–H stretches were on average 2.6% from 12 measured ones, some of them on free surfaces. That failed our check, as it did no better between like cases than predicting no change. Against 10 measured levels of dangling bonds at Si and SiC under SiO₂, HSE06 was 0.58 eV off on average (28% of the gap). That failed our check, as it did no better between like cases than predicting no change. On Si its +1/0 levels were on average 0.31 eV too low (28%), and its 0/−1 levels 0.13 eV too high (12%). On SiC those of a C adatom over a second-layer C, which may not be the measured centre, were 2.01 eV too high (62%). Against 46 measured levels of main-group defects in bulk crystals, placed in the middle of such stacks' channels, HSE06 gave a value for 43, and was 0.13 eV off on average (7% of the gap). That missed our marks, but beat predicting no change between like cases. Against 24 measured levels of transition metals placed likewise, HSE06 was 0.18 eV off on average (13% of the gap). That passed our check. Against 9 measured levels in insulators, which are less surely assigned, HSE06 gave a value for 7, and was 0.54 eV off on average (8% of the insulator's calculated gap), mostly too low. That missed our marks, but beat predicting no change between like cases. Against 36 measured valence offsets at insulators, HSE06 was 0.73 eV off on average (36% of their size), mostly too low. That missed our marks, but beat predicting no change between like cases. HSE06's isotropic hyperfine couplings were a median of 22% from 9 measured ones. That missed our marks, but beat predicting no change between like cases."], "members": [{"member": "at a depth of -0.2 Å (O215, which was bonded to two Zn, one Al and one Ga)", "note": "At mid-gap HSE06 has the charge +2 when bare, and +1 with the passivant. In HSE06's charge +5 the passivant has left the vacancy's neighbours, and bonds only to O222 and O248. The vacancy has itself moved or spread, so that charge's energies and levels include a rearrangement, which the bare defect's may lack. In HSE06's charge +4 the passivated vacancy has moved or spread, by the test that the bare one has. Such a charge's energies and levels include that rearrangement. Bare: In r²SCAN charge +2 lies 0.21 eV lower, by its relaxation alone, once the defect has moved to a site nearby, which isn't counted here. Bare: In r²SCAN charge +1 lies 0.44 eV lower, by its relaxation alone, once the defect has moved to a site nearby, which isn't counted here. With the passivant: In HSE06 these atoms have left their sites in the clean stack, by up to 2.0 Å: in charge +5, Ga4, Zn34, O118 and O228; in charge +4, N274, Zn34, O118 and O228; in charge +3, N274; in charge 0, Ga4. The energies and levels of such a charge include that rearrangement. With the passivant: In charge 0 the atoms ended in different forms in HSE06 and r²SCAN, so part of their difference is one of structure. With the passivant: In HSE06's charge +5, +4, +3 and +2 the stack has rebonded well beyond the defect, and an atom over 5 Å away has moved by over 1 Å. Its energy and levels include that rearrangement. ", "HSE06": 2.55, "HISS": 2.36, "r²SCAN": 1.44}, {"member": "at a depth of 1.0 Å (O248, which was bonded to two Ga, one Al and one Zn)", "note": "At mid-gap HSE06 has the charge +2 when bare, and +2 with the passivant. In HSE06's charge +5 the passivant has left the vacancy's neighbours, and bonds only to O203 and O114. The vacancy has itself moved or spread, so that charge's energies and levels include a rearrangement, which the bare defect's may lack. Bare: In charge 0 the atoms ended in different forms in HSE06 and r²SCAN, so part of their difference is one of structure. With the passivant: In HSE06 these atoms have left their sites in the clean stack, by up to 3.2 Å: in charge +5, +4, +3, +2 and +1, Al185 and O203. The energies and levels of such a charge include that rearrangement. ", "HSE06": 2.63, "HISS": 2.65}, {"member": "at a depth of 2.2 Å (O123, which was bonded to four Zn)", "note": "At mid-gap HSE06 has the charge +2 when bare, and +4 with the passivant. With the passivant: In HSE06 these atoms have left their sites in the clean stack, by up to 3.4 Å: in charge +5 and +4, Zn61, O111, O122 and Al163; in charge +3 and +2, Zn61 and O122. The energies and levels of such a charge include that rearrangement. With the passivant: In HSE06's charge +5, +4 and +3 the stack has rebonded well beyond the defect, and an atom over 5 Å away has moved by over 1 Å. Its energy and levels include that rearrangement. ", "r²SCAN": 1.02}, {"member": "at a depth of 6.4 Å (O90, which was bonded to two Zn, one Ga and one In)", "note": "At mid-gap HSE06 has the charge +2 when bare, and +2 with the passivant. In HSE06's charge +5 the passivant has left the vacancy's neighbours, and bonds only to O88 and O112. The stack's own O88 lies within 1.2 Å of the vacant site, so that charge's energies and levels aren't those of an open vacancy. Bare: In charge +2 and +1 the atoms ended in different forms in HSE06 and r²SCAN, so part of their difference is one of structure. With the passivant: In HSE06 these atoms have left their sites in the clean stack, by up to 2.8 Å: in charge +5, Zn64 and O88; in charge +4, N274 and O88; in charge +3, +2 and +1, O88. The energies and levels of such a charge include that rearrangement. With the passivant: In charge +5 and +4 the atoms ended in different forms in HSE06 and r²SCAN, so part of their difference is one of structure. With the passivant: In HSE06's charge +5 and +4 the stack has rebonded well beyond the defect, and an atom over 5 Å away has moved by over 1 Å. Its energy and levels include that rearrangement. ", "HSE06": 2.27, "HISS": 2.18, "r²SCAN": 1.74}]}, {"quantity": "the level +5/+4 with the passivant, in eV over the valence edge of amorphous InGaZn₄O₇", "methods_and_checks": ["Plane-wave PAW DFT, with waves that fade out about a cutoff of 510 eV and end at 561, the one k-point (¼, ¼, ¼) and 0.01 eV of Gaussian smearing. The meta-GGA r²SCAN and the screened hybrid HSE06 each relaxed all the atoms, at a fixed lattice. The learned potential PET-MAD proposed the forms. Each defect is in its lowest held charge, and a group such as OH is whole unless a note says otherwise. A layer's band edges are calculated apart, in the same functional on a k-mesh, and lined up by the potential at its inner atoms. They are the bulk material's, and lack a thin layer's confinement, though a monolayer's are those of the lone sheet. A crystal's have r²SCAN's shift from spin–orbit coupling, which nothing else has, and a glass's lie in the tails of its bands. Against 10 measured activation energies of H₂'s reaction with dangling bonds and of the H's loss, with zero-point terms, HSE06 was 0.35 eV off on average (16% of their size). That missed our marks, but beat predicting no change between like cases. The others' mean misses were: HISS 0.36 eV (17%), r²SCAN 0.39 eV (18%). At the Si and Ge of a channel, its barriers counted from H₂ in the gas were on average 0.33 eV too low (21%), and its energies to free an H atom 0.48 eV too high (18%). Some of the measured barriers count from H₂ dissolved in the oxide, which could move that first error by 0.1 eV (6%) either way. Those are all in Si, SiGe, SiC or SiO₂, and no other material's, passivant's or step's energy was checked. r²SCAN's anharmonic X–H stretches were on average 2.6% from 12 measured ones, some of them on free surfaces. That failed our check, as it did no better between like cases than predicting no change. Against 10 measured levels of dangling bonds at Si and SiC under SiO₂, HSE06 was 0.58 eV off on average (28% of the gap). That failed our check, as it did no better between like cases than predicting no change. On Si its +1/0 levels were on average 0.31 eV too low (28%), and its 0/−1 levels 0.13 eV too high (12%). On SiC those of a C adatom over a second-layer C, which may not be the measured centre, were 2.01 eV too high (62%). Against 46 measured levels of main-group defects in bulk crystals, placed in the middle of such stacks' channels, HSE06 gave a value for 43, and was 0.13 eV off on average (7% of the gap). That missed our marks, but beat predicting no change between like cases. Against 24 measured levels of transition metals placed likewise, HSE06 was 0.18 eV off on average (13% of the gap). That passed our check. Against 9 measured levels in insulators, which are less surely assigned, HSE06 gave a value for 7, and was 0.54 eV off on average (8% of the insulator's calculated gap), mostly too low. That missed our marks, but beat predicting no change between like cases. Against 36 measured valence offsets at insulators, HSE06 was 0.73 eV off on average (36% of their size), mostly too low. That missed our marks, but beat predicting no change between like cases. HSE06's isotropic hyperfine couplings were a median of 22% from 9 measured ones. That missed our marks, but beat predicting no change between like cases."], "members": [{"member": "at a depth of -0.2 Å (O215, which was bonded to two Zn, one Al and one Ga)", "note": "In HSE06's charge +5 the passivant has left the vacancy's neighbours, and bonds only to O222 and O248. The vacancy has itself moved or spread, so that charge's energies and levels include a rearrangement, which the bare defect's may lack. In HSE06's charge +4 the passivated vacancy has moved or spread, by the test that the bare one has. Such a charge's energies and levels include that rearrangement. Bare: In r²SCAN charge +2 lies 0.21 eV lower, by its relaxation alone, once the defect has moved to a site nearby, which isn't counted here. Bare: In r²SCAN charge +1 lies 0.44 eV lower, by its relaxation alone, once the defect has moved to a site nearby, which isn't counted here. With the passivant: In HSE06 these atoms have left their sites in the clean stack, by up to 2.0 Å: in charge +5, Ga4, Zn34, O118 and O228; in charge +4, N274, Zn34, O118 and O228; in charge +3, N274; in charge 0, Ga4. The energies and levels of such a charge include that rearrangement. With the passivant: In charge 0 the atoms ended in different forms in HSE06 and r²SCAN, so part of their difference is one of structure. With the passivant: In HSE06's charge +5, +4, +3 and +2 the stack has rebonded well beyond the defect, and an atom over 5 Å away has moved by over 1 Å. Its energy and levels include that rearrangement. "}, {"member": "at a depth of 1.0 Å (O248, which was bonded to two Ga, one Al and one Zn)", "note": "In HSE06 these two charges are never the lowest together. In HSE06's charge +5 the passivant has left the vacancy's neighbours, and bonds only to O203 and O114. The vacancy has itself moved or spread, so that charge's energies and levels include a rearrangement, which the bare defect's may lack. Bare: In charge 0 the atoms ended in different forms in HSE06 and r²SCAN, so part of their difference is one of structure. With the passivant: In HSE06 these atoms have left their sites in the clean stack, by up to 3.2 Å: in charge +5, +4, +3, +2 and +1, Al185 and O203. The energies and levels of such a charge include that rearrangement. ", "HSE06": 1.12, "HISS": 1.48, "TASK": 0.39, "r²SCAN": 0.24}, {"member": "at a depth of 2.2 Å (O123, which was bonded to four Zn)", "note": "With the passivant: In HSE06 these atoms have left their sites in the clean stack, by up to 3.4 Å: in charge +5 and +4, Zn61, O111, O122 and Al163; in charge +3 and +2, Zn61 and O122. The energies and levels of such a charge include that rearrangement. With the passivant: In HSE06's charge +5, +4 and +3 the stack has rebonded well beyond the defect, and an atom over 5 Å away has moved by over 1 Å. Its energy and levels include that rearrangement. ", "TASK": 0.04, "r²SCAN": -0.05}, {"member": "at a depth of 6.4 Å (O90, which was bonded to two Zn, one Ga and one In)", "note": "In HSE06 these two charges are never the lowest together. In HSE06's charge +5 the passivant has left the vacancy's neighbours, and bonds only to O88 and O112. The stack's own O88 lies within 1.2 Å of the vacant site, so that charge's energies and levels aren't those of an open vacancy. Bare: In charge +2 and +1 the atoms ended in different forms in HSE06 and r²SCAN, so part of their difference is one of structure. With the passivant: In HSE06 these atoms have left their sites in the clean stack, by up to 2.8 Å: in charge +5, Zn64 and O88; in charge +4, N274 and O88; in charge +3, +2 and +1, O88. The energies and levels of such a charge include that rearrangement. With the passivant: In charge +5 and +4 the atoms ended in different forms in HSE06 and r²SCAN, so part of their difference is one of structure. With the passivant: In HSE06's charge +5 and +4 the stack has rebonded well beyond the defect, and an atom over 5 Å away has moved by over 1 Å. Its energy and levels include that rearrangement. "}]}, {"quantity": "the level +4/+3 with the passivant, in eV over the valence edge of amorphous InGaZn₄O₇", "methods_and_checks": ["Plane-wave PAW DFT, with waves that fade out about a cutoff of 510 eV and end at 561, the one k-point (¼, ¼, ¼) and 0.01 eV of Gaussian smearing. The meta-GGA r²SCAN and the screened hybrid HSE06 each relaxed all the atoms, at a fixed lattice. The learned potential PET-MAD proposed the forms. Each defect is in its lowest held charge, and a group such as OH is whole unless a note says otherwise. A layer's band edges are calculated apart, in the same functional on a k-mesh, and lined up by the potential at its inner atoms. They are the bulk material's, and lack a thin layer's confinement, though a monolayer's are those of the lone sheet. A crystal's have r²SCAN's shift from spin–orbit coupling, which nothing else has, and a glass's lie in the tails of its bands. Against 10 measured activation energies of H₂'s reaction with dangling bonds and of the H's loss, with zero-point terms, HSE06 was 0.35 eV off on average (16% of their size). That missed our marks, but beat predicting no change between like cases. The others' mean misses were: HISS 0.36 eV (17%), r²SCAN 0.39 eV (18%). At the Si and Ge of a channel, its barriers counted from H₂ in the gas were on average 0.33 eV too low (21%), and its energies to free an H atom 0.48 eV too high (18%). Some of the measured barriers count from H₂ dissolved in the oxide, which could move that first error by 0.1 eV (6%) either way. Those are all in Si, SiGe, SiC or SiO₂, and no other material's, passivant's or step's energy was checked. r²SCAN's anharmonic X–H stretches were on average 2.6% from 12 measured ones, some of them on free surfaces. That failed our check, as it did no better between like cases than predicting no change. Against 10 measured levels of dangling bonds at Si and SiC under SiO₂, HSE06 was 0.58 eV off on average (28% of the gap). That failed our check, as it did no better between like cases than predicting no change. On Si its +1/0 levels were on average 0.31 eV too low (28%), and its 0/−1 levels 0.13 eV too high (12%). On SiC those of a C adatom over a second-layer C, which may not be the measured centre, were 2.01 eV too high (62%). Against 46 measured levels of main-group defects in bulk crystals, placed in the middle of such stacks' channels, HSE06 gave a value for 43, and was 0.13 eV off on average (7% of the gap). That missed our marks, but beat predicting no change between like cases. Against 24 measured levels of transition metals placed likewise, HSE06 was 0.18 eV off on average (13% of the gap). That passed our check. Against 9 measured levels in insulators, which are less surely assigned, HSE06 gave a value for 7, and was 0.54 eV off on average (8% of the insulator's calculated gap), mostly too low. That missed our marks, but beat predicting no change between like cases. Against 36 measured valence offsets at insulators, HSE06 was 0.73 eV off on average (36% of their size), mostly too low. That missed our marks, but beat predicting no change between like cases. HSE06's isotropic hyperfine couplings were a median of 22% from 9 measured ones. That missed our marks, but beat predicting no change between like cases."], "members": [{"member": "at a depth of -0.2 Å (O215, which was bonded to two Zn, one Al and one Ga)", "note": "In HSE06 these two charges are never the lowest together. In HSE06's charge +5 the passivant has left the vacancy's neighbours, and bonds only to O222 and O248. The vacancy has itself moved or spread, so that charge's energies and levels include a rearrangement, which the bare defect's may lack. In HSE06's charge +4 the passivated vacancy has moved or spread, by the test that the bare one has. Such a charge's energies and levels include that rearrangement. Bare: In r²SCAN charge +2 lies 0.21 eV lower, by its relaxation alone, once the defect has moved to a site nearby, which isn't counted here. Bare: In r²SCAN charge +1 lies 0.44 eV lower, by its relaxation alone, once the defect has moved to a site nearby, which isn't counted here. With the passivant: In HSE06 these atoms have left their sites in the clean stack, by up to 2.0 Å: in charge +5, Ga4, Zn34, O118 and O228; in charge +4, N274, Zn34, O118 and O228; in charge +3, N274; in charge 0, Ga4. The energies and levels of such a charge include that rearrangement. With the passivant: In charge 0 the atoms ended in different forms in HSE06 and r²SCAN, so part of their difference is one of structure. With the passivant: In HSE06's charge +5, +4, +3 and +2 the stack has rebonded well beyond the defect, and an atom over 5 Å away has moved by over 1 Å. Its energy and levels include that rearrangement. ", "TASK": -0.02}, {"member": "at a depth of 1.0 Å (O248, which was bonded to two Ga, one Al and one Zn)", "note": "In HSE06 these two charges are never the lowest together. In HSE06's charge +5 the passivant has left the vacancy's neighbours, and bonds only to O203 and O114. The vacancy has itself moved or spread, so that charge's energies and levels include a rearrangement, which the bare defect's may lack. Bare: In charge 0 the atoms ended in different forms in HSE06 and r²SCAN, so part of their difference is one of structure. With the passivant: In HSE06 these atoms have left their sites in the clean stack, by up to 3.2 Å: in charge +5, +4, +3, +2 and +1, Al185 and O203. The energies and levels of such a charge include that rearrangement. ", "HSE06": 1.36, "HISS": 1.84, "TASK": 0.09, "r²SCAN": 0.28}, {"member": "at a depth of 2.2 Å (O123, which was bonded to four Zn)", "note": "In HSE06 these two charges are never the lowest together. With the passivant: In HSE06 these atoms have left their sites in the clean stack, by up to 3.4 Å: in charge +5 and +4, Zn61, O111, O122 and Al163; in charge +3 and +2, Zn61 and O122. The energies and levels of such a charge include that rearrangement. With the passivant: In HSE06's charge +5, +4 and +3 the stack has rebonded well beyond the defect, and an atom over 5 Å away has moved by over 1 Å. Its energy and levels include that rearrangement. "}, {"member": "at a depth of 6.4 Å (O90, which was bonded to two Zn, one Ga and one In)", "note": "In HSE06 these two charges are never the lowest together. In HSE06's charge +5 the passivant has left the vacancy's neighbours, and bonds only to O88 and O112. The stack's own O88 lies within 1.2 Å of the vacant site, so that charge's energies and levels aren't those of an open vacancy. Bare: In charge +2 and +1 the atoms ended in different forms in HSE06 and r²SCAN, so part of their difference is one of structure. With the passivant: In HSE06 these atoms have left their sites in the clean stack, by up to 2.8 Å: in charge +5, Zn64 and O88; in charge +4, N274 and O88; in charge +3, +2 and +1, O88. The energies and levels of such a charge include that rearrangement. With the passivant: In charge +5 and +4 the atoms ended in different forms in HSE06 and r²SCAN, so part of their difference is one of structure. With the passivant: In HSE06's charge +5 and +4 the stack has rebonded well beyond the defect, and an atom over 5 Å away has moved by over 1 Å. Its energy and levels include that rearrangement. ", "HSE06": 0.9, "TASK": -0.69, "r²SCAN": -0.19}]}, {"quantity": "the level +4/+2 with the passivant, in eV over the valence edge of amorphous InGaZn₄O₇", "methods_and_checks": ["Plane-wave PAW DFT, with waves that fade out about a cutoff of 510 eV and end at 561, the one k-point (¼, ¼, ¼) and 0.01 eV of Gaussian smearing. The meta-GGA r²SCAN and the screened hybrid HSE06 each relaxed all the atoms, at a fixed lattice. The learned potential PET-MAD proposed the forms. Each defect is in its lowest held charge, and a group such as OH is whole unless a note says otherwise. A layer's band edges are calculated apart, in the same functional on a k-mesh, and lined up by the potential at its inner atoms. They are the bulk material's, and lack a thin layer's confinement, though a monolayer's are those of the lone sheet. A crystal's have r²SCAN's shift from spin–orbit coupling, which nothing else has, and a glass's lie in the tails of its bands. Against 10 measured activation energies of H₂'s reaction with dangling bonds and of the H's loss, with zero-point terms, HSE06 was 0.35 eV off on average (16% of their size). That missed our marks, but beat predicting no change between like cases. The others' mean misses were: HISS 0.36 eV (17%), r²SCAN 0.39 eV (18%). At the Si and Ge of a channel, its barriers counted from H₂ in the gas were on average 0.33 eV too low (21%), and its energies to free an H atom 0.48 eV too high (18%). Some of the measured barriers count from H₂ dissolved in the oxide, which could move that first error by 0.1 eV (6%) either way. Those are all in Si, SiGe, SiC or SiO₂, and no other material's, passivant's or step's energy was checked. r²SCAN's anharmonic X–H stretches were on average 2.6% from 12 measured ones, some of them on free surfaces. That failed our check, as it did no better between like cases than predicting no change. Against 10 measured levels of dangling bonds at Si and SiC under SiO₂, HSE06 was 0.58 eV off on average (28% of the gap). That failed our check, as it did no better between like cases than predicting no change. On Si its +1/0 levels were on average 0.31 eV too low (28%), and its 0/−1 levels 0.13 eV too high (12%). On SiC those of a C adatom over a second-layer C, which may not be the measured centre, were 2.01 eV too high (62%). Against 46 measured levels of main-group defects in bulk crystals, placed in the middle of such stacks' channels, HSE06 gave a value for 43, and was 0.13 eV off on average (7% of the gap). That missed our marks, but beat predicting no change between like cases. Against 24 measured levels of transition metals placed likewise, HSE06 was 0.18 eV off on average (13% of the gap). That passed our check. Against 9 measured levels in insulators, which are less surely assigned, HSE06 gave a value for 7, and was 0.54 eV off on average (8% of the insulator's calculated gap), mostly too low. That missed our marks, but beat predicting no change between like cases. Against 36 measured valence offsets at insulators, HSE06 was 0.73 eV off on average (36% of their size), mostly too low. That missed our marks, but beat predicting no change between like cases. HSE06's isotropic hyperfine couplings were a median of 22% from 9 measured ones. That missed our marks, but beat predicting no change between like cases."], "members": [{"member": "at a depth of -0.2 Å (O215, which was bonded to two Zn, one Al and one Ga)", "note": "In HSE06's charge +5 the passivant has left the vacancy's neighbours, and bonds only to O222 and O248. The vacancy has itself moved or spread, so that charge's energies and levels include a rearrangement, which the bare defect's may lack. In HSE06's charge +4 the passivated vacancy has moved or spread, by the test that the bare one has. Such a charge's energies and levels include that rearrangement. Bare: In r²SCAN charge +2 lies 0.21 eV lower, by its relaxation alone, once the defect has moved to a site nearby, which isn't counted here. Bare: In r²SCAN charge +1 lies 0.44 eV lower, by its relaxation alone, once the defect has moved to a site nearby, which isn't counted here. With the passivant: In HSE06 these atoms have left their sites in the clean stack, by up to 2.0 Å: in charge +5, Ga4, Zn34, O118 and O228; in charge +4, N274, Zn34, O118 and O228; in charge +3, N274; in charge 0, Ga4. The energies and levels of such a charge include that rearrangement. With the passivant: In charge 0 the atoms ended in different forms in HSE06 and r²SCAN, so part of their difference is one of structure. With the passivant: In HSE06's charge +5, +4, +3 and +2 the stack has rebonded well beyond the defect, and an atom over 5 Å away has moved by over 1 Å. Its energy and levels include that rearrangement. "}, {"member": "at a depth of 2.2 Å (O123, which was bonded to four Zn)", "note": "With the passivant: In HSE06 these atoms have left their sites in the clean stack, by up to 3.4 Å: in charge +5 and +4, Zn61, O111, O122 and Al163; in charge +3 and +2, Zn61 and O122. The energies and levels of such a charge include that rearrangement. With the passivant: In HSE06's charge +5, +4 and +3 the stack has rebonded well beyond the defect, and an atom over 5 Å away has moved by over 1 Å. Its energy and levels include that rearrangement. ", "TASK": 0.06}]}, {"quantity": "the level +3/+2 with the passivant, in eV over the valence edge of amorphous InGaZn₄O₇", "methods_and_checks": ["Plane-wave PAW DFT, with waves that fade out about a cutoff of 510 eV and end at 561, the one k-point (¼, ¼, ¼) and 0.01 eV of Gaussian smearing. The meta-GGA r²SCAN and the screened hybrid HSE06 each relaxed all the atoms, at a fixed lattice. The learned potential PET-MAD proposed the forms. Each defect is in its lowest held charge, and a group such as OH is whole unless a note says otherwise. A layer's band edges are calculated apart, in the same functional on a k-mesh, and lined up by the potential at its inner atoms. They are the bulk material's, and lack a thin layer's confinement, though a monolayer's are those of the lone sheet. A crystal's have r²SCAN's shift from spin–orbit coupling, which nothing else has, and a glass's lie in the tails of its bands. Against 10 measured activation energies of H₂'s reaction with dangling bonds and of the H's loss, with zero-point terms, HSE06 was 0.35 eV off on average (16% of their size). That missed our marks, but beat predicting no change between like cases. The others' mean misses were: HISS 0.36 eV (17%), r²SCAN 0.39 eV (18%). At the Si and Ge of a channel, its barriers counted from H₂ in the gas were on average 0.33 eV too low (21%), and its energies to free an H atom 0.48 eV too high (18%). Some of the measured barriers count from H₂ dissolved in the oxide, which could move that first error by 0.1 eV (6%) either way. Those are all in Si, SiGe, SiC or SiO₂, and no other material's, passivant's or step's energy was checked. r²SCAN's anharmonic X–H stretches were on average 2.6% from 12 measured ones, some of them on free surfaces. That failed our check, as it did no better between like cases than predicting no change. Against 10 measured levels of dangling bonds at Si and SiC under SiO₂, HSE06 was 0.58 eV off on average (28% of the gap). That failed our check, as it did no better between like cases than predicting no change. On Si its +1/0 levels were on average 0.31 eV too low (28%), and its 0/−1 levels 0.13 eV too high (12%). On SiC those of a C adatom over a second-layer C, which may not be the measured centre, were 2.01 eV too high (62%). Against 46 measured levels of main-group defects in bulk crystals, placed in the middle of such stacks' channels, HSE06 gave a value for 43, and was 0.13 eV off on average (7% of the gap). That missed our marks, but beat predicting no change between like cases. Against 24 measured levels of transition metals placed likewise, HSE06 was 0.18 eV off on average (13% of the gap). That passed our check. Against 9 measured levels in insulators, which are less surely assigned, HSE06 gave a value for 7, and was 0.54 eV off on average (8% of the insulator's calculated gap), mostly too low. That missed our marks, but beat predicting no change between like cases. Against 36 measured valence offsets at insulators, HSE06 was 0.73 eV off on average (36% of their size), mostly too low. That missed our marks, but beat predicting no change between like cases. HSE06's isotropic hyperfine couplings were a median of 22% from 9 measured ones. That missed our marks, but beat predicting no change between like cases."], "members": [{"member": "at a depth of -0.2 Å (O215, which was bonded to two Zn, one Al and one Ga)", "note": "In HSE06 these two charges are never the lowest together. In HSE06's charge +5 the passivant has left the vacancy's neighbours, and bonds only to O222 and O248. The vacancy has itself moved or spread, so that charge's energies and levels include a rearrangement, which the bare defect's may lack. In HSE06's charge +4 the passivated vacancy has moved or spread, by the test that the bare one has. Such a charge's energies and levels include that rearrangement. Bare: In r²SCAN charge +2 lies 0.21 eV lower, by its relaxation alone, once the defect has moved to a site nearby, which isn't counted here. Bare: In r²SCAN charge +1 lies 0.44 eV lower, by its relaxation alone, once the defect has moved to a site nearby, which isn't counted here. With the passivant: In HSE06 these atoms have left their sites in the clean stack, by up to 2.0 Å: in charge +5, Ga4, Zn34, O118 and O228; in charge +4, N274, Zn34, O118 and O228; in charge +3, N274; in charge 0, Ga4. The energies and levels of such a charge include that rearrangement. With the passivant: In charge 0 the atoms ended in different forms in HSE06 and r²SCAN, so part of their difference is one of structure. With the passivant: In HSE06's charge +5, +4, +3 and +2 the stack has rebonded well beyond the defect, and an atom over 5 Å away has moved by over 1 Å. Its energy and levels include that rearrangement. ", "TASK": -0.31}, {"member": "at a depth of 1.0 Å (O248, which was bonded to two Ga, one Al and one Zn)", "note": "In HSE06 these two charges are never the lowest together. In HSE06's charge +5 the passivant has left the vacancy's neighbours, and bonds only to O203 and O114. The vacancy has itself moved or spread, so that charge's energies and levels include a rearrangement, which the bare defect's may lack. Bare: In charge 0 the atoms ended in different forms in HSE06 and r²SCAN, so part of their difference is one of structure. With the passivant: In HSE06 these atoms have left their sites in the clean stack, by up to 3.2 Å: in charge +5, +4, +3, +2 and +1, Al185 and O203. The energies and levels of such a charge include that rearrangement. ", "HSE06": 0.66, "HISS": 1.07, "TASK": 0.19, "r²SCAN": -0.12}, {"member": "at a depth of 2.2 Å (O123, which was bonded to four Zn)", "note": "In HSE06 these two charges are never the lowest together. With the passivant: In HSE06 these atoms have left their sites in the clean stack, by up to 3.4 Å: in charge +5 and +4, Zn61, O111, O122 and Al163; in charge +3 and +2, Zn61 and O122. The energies and levels of such a charge include that rearrangement. With the passivant: In HSE06's charge +5, +4 and +3 the stack has rebonded well beyond the defect, and an atom over 5 Å away has moved by over 1 Å. Its energy and levels include that rearrangement. ", "HSE06": 1.07, "HISS": 1.36, "TASK": 0.75, "r²SCAN": 0.17}, {"member": "at a depth of 6.4 Å (O90, which was bonded to two Zn, one Ga and one In)", "note": "In HSE06 these two charges are never the lowest together. In HSE06's charge +5 the passivant has left the vacancy's neighbours, and bonds only to O88 and O112. The stack's own O88 lies within 1.2 Å of the vacant site, so that charge's energies and levels aren't those of an open vacancy. Bare: In charge +2 and +1 the atoms ended in different forms in HSE06 and r²SCAN, so part of their difference is one of structure. With the passivant: In HSE06 these atoms have left their sites in the clean stack, by up to 2.8 Å: in charge +5, Zn64 and O88; in charge +4, N274 and O88; in charge +3, +2 and +1, O88. The energies and levels of such a charge include that rearrangement. With the passivant: In charge +5 and +4 the atoms ended in different forms in HSE06 and r²SCAN, so part of their difference is one of structure. With the passivant: In HSE06's charge +5 and +4 the stack has rebonded well beyond the defect, and an atom over 5 Å away has moved by over 1 Å. Its energy and levels include that rearrangement. ", "HSE06": 1.12, "HISS": 1.56, "TASK": 0.47, "r²SCAN": 0.32}]}, {"quantity": "the level +2/+1 with the passivant, in eV over the valence edge of amorphous InGaZn₄O₇", "methods_and_checks": ["Plane-wave PAW DFT, with waves that fade out about a cutoff of 510 eV and end at 561, the one k-point (¼, ¼, ¼) and 0.01 eV of Gaussian smearing. The meta-GGA r²SCAN and the screened hybrid HSE06 each relaxed all the atoms, at a fixed lattice. The learned potential PET-MAD proposed the forms. Each defect is in its lowest held charge, and a group such as OH is whole unless a note says otherwise. A layer's band edges are calculated apart, in the same functional on a k-mesh, and lined up by the potential at its inner atoms. They are the bulk material's, and lack a thin layer's confinement, though a monolayer's are those of the lone sheet. A crystal's have r²SCAN's shift from spin–orbit coupling, which nothing else has, and a glass's lie in the tails of its bands. Against 10 measured activation energies of H₂'s reaction with dangling bonds and of the H's loss, with zero-point terms, HSE06 was 0.35 eV off on average (16% of their size). That missed our marks, but beat predicting no change between like cases. The others' mean misses were: HISS 0.36 eV (17%), r²SCAN 0.39 eV (18%). At the Si and Ge of a channel, its barriers counted from H₂ in the gas were on average 0.33 eV too low (21%), and its energies to free an H atom 0.48 eV too high (18%). Some of the measured barriers count from H₂ dissolved in the oxide, which could move that first error by 0.1 eV (6%) either way. Those are all in Si, SiGe, SiC or SiO₂, and no other material's, passivant's or step's energy was checked. r²SCAN's anharmonic X–H stretches were on average 2.6% from 12 measured ones, some of them on free surfaces. That failed our check, as it did no better between like cases than predicting no change. Against 10 measured levels of dangling bonds at Si and SiC under SiO₂, HSE06 was 0.58 eV off on average (28% of the gap). That failed our check, as it did no better between like cases than predicting no change. On Si its +1/0 levels were on average 0.31 eV too low (28%), and its 0/−1 levels 0.13 eV too high (12%). On SiC those of a C adatom over a second-layer C, which may not be the measured centre, were 2.01 eV too high (62%). Against 46 measured levels of main-group defects in bulk crystals, placed in the middle of such stacks' channels, HSE06 gave a value for 43, and was 0.13 eV off on average (7% of the gap). That missed our marks, but beat predicting no change between like cases. Against 24 measured levels of transition metals placed likewise, HSE06 was 0.18 eV off on average (13% of the gap). That passed our check. Against 9 measured levels in insulators, which are less surely assigned, HSE06 gave a value for 7, and was 0.54 eV off on average (8% of the insulator's calculated gap), mostly too low. That missed our marks, but beat predicting no change between like cases. Against 36 measured valence offsets at insulators, HSE06 was 0.73 eV off on average (36% of their size), mostly too low. That missed our marks, but beat predicting no change between like cases. HSE06's isotropic hyperfine couplings were a median of 22% from 9 measured ones. That missed our marks, but beat predicting no change between like cases."], "members": [{"member": "at a depth of -0.2 Å (O215, which was bonded to two Zn, one Al and one Ga)", "note": "In HSE06's charge +5 the passivant has left the vacancy's neighbours, and bonds only to O222 and O248. The vacancy has itself moved or spread, so that charge's energies and levels include a rearrangement, which the bare defect's may lack. In HSE06's charge +4 the passivated vacancy has moved or spread, by the test that the bare one has. Such a charge's energies and levels include that rearrangement. Bare: In r²SCAN charge +2 lies 0.21 eV lower, by its relaxation alone, once the defect has moved to a site nearby, which isn't counted here. Bare: In r²SCAN charge +1 lies 0.44 eV lower, by its relaxation alone, once the defect has moved to a site nearby, which isn't counted here. With the passivant: In HSE06 these atoms have left their sites in the clean stack, by up to 2.0 Å: in charge +5, Ga4, Zn34, O118 and O228; in charge +4, N274, Zn34, O118 and O228; in charge +3, N274; in charge 0, Ga4. The energies and levels of such a charge include that rearrangement. With the passivant: In charge 0 the atoms ended in different forms in HSE06 and r²SCAN, so part of their difference is one of structure. With the passivant: In HSE06's charge +5, +4, +3 and +2 the stack has rebonded well beyond the defect, and an atom over 5 Å away has moved by over 1 Å. Its energy and levels include that rearrangement. ", "HISS": 1.57, "TASK": 0.0}, {"member": "at a depth of 1.0 Å (O248, which was bonded to two Ga, one Al and one Zn)", "note": "In HSE06 these two charges are never the lowest together. In HSE06's charge +5 the passivant has left the vacancy's neighbours, and bonds only to O203 and O114. The vacancy has itself moved or spread, so that charge's energies and levels include a rearrangement, which the bare defect's may lack. Bare: In charge 0 the atoms ended in different forms in HSE06 and r²SCAN, so part of their difference is one of structure. With the passivant: In HSE06 these atoms have left their sites in the clean stack, by up to 3.2 Å: in charge +5, +4, +3, +2 and +1, Al185 and O203. The energies and levels of such a charge include that rearrangement. ", "HSE06": 1.34, "HISS": 1.86, "TASK": 0.64, "r²SCAN": 0.51}, {"member": "at a depth of 2.2 Å (O123, which was bonded to four Zn)", "note": "In HSE06 these two charges are never the lowest together. With the passivant: In HSE06 these atoms have left their sites in the clean stack, by up to 3.4 Å: in charge +5 and +4, Zn61, O111, O122 and Al163; in charge +3 and +2, Zn61 and O122. The energies and levels of such a charge include that rearrangement. With the passivant: In HSE06's charge +5, +4 and +3 the stack has rebonded well beyond the defect, and an atom over 5 Å away has moved by over 1 Å. Its energy and levels include that rearrangement. ", "HSE06": 1.97, "HISS": 2.49, "TASK": 0.15, "r²SCAN": 0.53}, {"member": "at a depth of 6.4 Å (O90, which was bonded to two Zn, one Ga and one In)", "note": "In HSE06's charge +5 the passivant has left the vacancy's neighbours, and bonds only to O88 and O112. The stack's own O88 lies within 1.2 Å of the vacant site, so that charge's energies and levels aren't those of an open vacancy. Bare: In charge +2 and +1 the atoms ended in different forms in HSE06 and r²SCAN, so part of their difference is one of structure. With the passivant: In HSE06 these atoms have left their sites in the clean stack, by up to 2.8 Å: in charge +5, Zn64 and O88; in charge +4, N274 and O88; in charge +3, +2 and +1, O88. The energies and levels of such a charge include that rearrangement. With the passivant: In charge +5 and +4 the atoms ended in different forms in HSE06 and r²SCAN, so part of their difference is one of structure. With the passivant: In HSE06's charge +5 and +4 the stack has rebonded well beyond the defect, and an atom over 5 Å away has moved by over 1 Å. Its energy and levels include that rearrangement. ", "HSE06": 1.33, "HISS": 1.78, "r²SCAN": 0.43}]}, {"quantity": "the level +1/0 with the passivant, in eV over the valence edge of amorphous InGaZn₄O₇", "methods_and_checks": ["Plane-wave PAW DFT, with waves that fade out about a cutoff of 510 eV and end at 561, the one k-point (¼, ¼, ¼) and 0.01 eV of Gaussian smearing. The meta-GGA r²SCAN and the screened hybrid HSE06 each relaxed all the atoms, at a fixed lattice. The learned potential PET-MAD proposed the forms. Each defect is in its lowest held charge, and a group such as OH is whole unless a note says otherwise. A layer's band edges are calculated apart, in the same functional on a k-mesh, and lined up by the potential at its inner atoms. They are the bulk material's, and lack a thin layer's confinement, though a monolayer's are those of the lone sheet. A crystal's have r²SCAN's shift from spin–orbit coupling, which nothing else has, and a glass's lie in the tails of its bands. Against 10 measured activation energies of H₂'s reaction with dangling bonds and of the H's loss, with zero-point terms, HSE06 was 0.35 eV off on average (16% of their size). That missed our marks, but beat predicting no change between like cases. The others' mean misses were: HISS 0.36 eV (17%), r²SCAN 0.39 eV (18%). At the Si and Ge of a channel, its barriers counted from H₂ in the gas were on average 0.33 eV too low (21%), and its energies to free an H atom 0.48 eV too high (18%). Some of the measured barriers count from H₂ dissolved in the oxide, which could move that first error by 0.1 eV (6%) either way. Those are all in Si, SiGe, SiC or SiO₂, and no other material's, passivant's or step's energy was checked. r²SCAN's anharmonic X–H stretches were on average 2.6% from 12 measured ones, some of them on free surfaces. That failed our check, as it did no better between like cases than predicting no change. Against 10 measured levels of dangling bonds at Si and SiC under SiO₂, HSE06 was 0.58 eV off on average (28% of the gap). That failed our check, as it did no better between like cases than predicting no change. On Si its +1/0 levels were on average 0.31 eV too low (28%), and its 0/−1 levels 0.13 eV too high (12%). On SiC those of a C adatom over a second-layer C, which may not be the measured centre, were 2.01 eV too high (62%). Against 46 measured levels of main-group defects in bulk crystals, placed in the middle of such stacks' channels, HSE06 gave a value for 43, and was 0.13 eV off on average (7% of the gap). That missed our marks, but beat predicting no change between like cases. Against 24 measured levels of transition metals placed likewise, HSE06 was 0.18 eV off on average (13% of the gap). That passed our check. Against 9 measured levels in insulators, which are less surely assigned, HSE06 gave a value for 7, and was 0.54 eV off on average (8% of the insulator's calculated gap), mostly too low. That missed our marks, but beat predicting no change between like cases. Against 36 measured valence offsets at insulators, HSE06 was 0.73 eV off on average (36% of their size), mostly too low. That missed our marks, but beat predicting no change between like cases. HSE06's isotropic hyperfine couplings were a median of 22% from 9 measured ones. That missed our marks, but beat predicting no change between like cases."], "members": [{"member": "at a depth of -0.2 Å (O215, which was bonded to two Zn, one Al and one Ga)", "note": "In HSE06 these two charges are never the lowest together. In HSE06's charge +5 the passivant has left the vacancy's neighbours, and bonds only to O222 and O248. The vacancy has itself moved or spread, so that charge's energies and levels include a rearrangement, which the bare defect's may lack. In HSE06's charge +4 the passivated vacancy has moved or spread, by the test that the bare one has. Such a charge's energies and levels include that rearrangement. Bare: In r²SCAN charge +2 lies 0.21 eV lower, by its relaxation alone, once the defect has moved to a site nearby, which isn't counted here. Bare: In r²SCAN charge +1 lies 0.44 eV lower, by its relaxation alone, once the defect has moved to a site nearby, which isn't counted here. With the passivant: In HSE06 these atoms have left their sites in the clean stack, by up to 2.0 Å: in charge +5, Ga4, Zn34, O118 and O228; in charge +4, N274, Zn34, O118 and O228; in charge +3, N274; in charge 0, Ga4. The energies and levels of such a charge include that rearrangement. With the passivant: In charge 0 the atoms ended in different forms in HSE06 and r²SCAN, so part of their difference is one of structure. With the passivant: In HSE06's charge +5, +4, +3 and +2 the stack has rebonded well beyond the defect, and an atom over 5 Å away has moved by over 1 Å. Its energy and levels include that rearrangement. ", "HSE06": 1.25, "HISS": 1.54}, {"member": "at a depth of 1.0 Å (O248, which was bonded to two Ga, one Al and one Zn)", "note": "In HSE06 these two charges are never the lowest together. In HSE06's charge +5 the passivant has left the vacancy's neighbours, and bonds only to O203 and O114. The vacancy has itself moved or spread, so that charge's energies and levels include a rearrangement, which the bare defect's may lack. Bare: In charge 0 the atoms ended in different forms in HSE06 and r²SCAN, so part of their difference is one of structure. With the passivant: In HSE06 these atoms have left their sites in the clean stack, by up to 3.2 Å: in charge +5, +4, +3, +2 and +1, Al185 and O203. The energies and levels of such a charge include that rearrangement. ", "HISS": 1.6, "TASK": -0.39, "r²SCAN": -0.04}, {"member": "at a depth of 2.2 Å (O123, which was bonded to four Zn)", "note": "In HSE06 these two charges are never the lowest together. With the passivant: In HSE06 these atoms have left their sites in the clean stack, by up to 3.4 Å: in charge +5 and +4, Zn61, O111, O122 and Al163; in charge +3 and +2, Zn61 and O122. The energies and levels of such a charge include that rearrangement. With the passivant: In HSE06's charge +5, +4 and +3 the stack has rebonded well beyond the defect, and an atom over 5 Å away has moved by over 1 Å. Its energy and levels include that rearrangement. ", "HSE06": 0.65, "HISS": 1.11, "TASK": 0.1, "r²SCAN": 0.04}, {"member": "at a depth of 6.4 Å (O90, which was bonded to two Zn, one Ga and one In)", "note": "In HSE06 these two charges are never the lowest together. In HSE06's charge +5 the passivant has left the vacancy's neighbours, and bonds only to O88 and O112. The stack's own O88 lies within 1.2 Å of the vacant site, so that charge's energies and levels aren't those of an open vacancy. Bare: In charge +2 and +1 the atoms ended in different forms in HSE06 and r²SCAN, so part of their difference is one of structure. With the passivant: In HSE06 these atoms have left their sites in the clean stack, by up to 2.8 Å: in charge +5, Zn64 and O88; in charge +4, N274 and O88; in charge +3, +2 and +1, O88. The energies and levels of such a charge include that rearrangement. With the passivant: In charge +5 and +4 the atoms ended in different forms in HSE06 and r²SCAN, so part of their difference is one of structure. With the passivant: In HSE06's charge +5 and +4 the stack has rebonded well beyond the defect, and an atom over 5 Å away has moved by over 1 Å. Its energy and levels include that rearrangement. ", "HSE06": 2.02, "HISS": 2.52, "TASK": 0.69, "r²SCAN": 0.8}]}, {"quantity": "the level +1/−1 with the passivant, in eV over the valence edge of amorphous InGaZn₄O₇", "methods_and_checks": ["Plane-wave PAW DFT, with waves that fade out about a cutoff of 510 eV and end at 561, the one k-point (¼, ¼, ¼) and 0.01 eV of Gaussian smearing. The meta-GGA r²SCAN and the screened hybrid HSE06 each relaxed all the atoms, at a fixed lattice. The learned potential PET-MAD proposed the forms. Each defect is in its lowest held charge, and a group such as OH is whole unless a note says otherwise. A layer's band edges are calculated apart, in the same functional on a k-mesh, and lined up by the potential at its inner atoms. They are the bulk material's, and lack a thin layer's confinement, though a monolayer's are those of the lone sheet. A crystal's have r²SCAN's shift from spin–orbit coupling, which nothing else has, and a glass's lie in the tails of its bands. Against 10 measured activation energies of H₂'s reaction with dangling bonds and of the H's loss, with zero-point terms, HSE06 was 0.35 eV off on average (16% of their size). That missed our marks, but beat predicting no change between like cases. The others' mean misses were: HISS 0.36 eV (17%), r²SCAN 0.39 eV (18%). At the Si and Ge of a channel, its barriers counted from H₂ in the gas were on average 0.33 eV too low (21%), and its energies to free an H atom 0.48 eV too high (18%). Some of the measured barriers count from H₂ dissolved in the oxide, which could move that first error by 0.1 eV (6%) either way. Those are all in Si, SiGe, SiC or SiO₂, and no other material's, passivant's or step's energy was checked. r²SCAN's anharmonic X–H stretches were on average 2.6% from 12 measured ones, some of them on free surfaces. That failed our check, as it did no better between like cases than predicting no change. Against 10 measured levels of dangling bonds at Si and SiC under SiO₂, HSE06 was 0.58 eV off on average (28% of the gap). That failed our check, as it did no better between like cases than predicting no change. On Si its +1/0 levels were on average 0.31 eV too low (28%), and its 0/−1 levels 0.13 eV too high (12%). On SiC those of a C adatom over a second-layer C, which may not be the measured centre, were 2.01 eV too high (62%). Against 46 measured levels of main-group defects in bulk crystals, placed in the middle of such stacks' channels, HSE06 gave a value for 43, and was 0.13 eV off on average (7% of the gap). That missed our marks, but beat predicting no change between like cases. Against 24 measured levels of transition metals placed likewise, HSE06 was 0.18 eV off on average (13% of the gap). That passed our check. Against 9 measured levels in insulators, which are less surely assigned, HSE06 gave a value for 7, and was 0.54 eV off on average (8% of the insulator's calculated gap), mostly too low. That missed our marks, but beat predicting no change between like cases. Against 36 measured valence offsets at insulators, HSE06 was 0.73 eV off on average (36% of their size), mostly too low. That missed our marks, but beat predicting no change between like cases. HSE06's isotropic hyperfine couplings were a median of 22% from 9 measured ones. That missed our marks, but beat predicting no change between like cases."], "members": [{"member": "at a depth of -0.2 Å (O215, which was bonded to two Zn, one Al and one Ga)", "note": "In HSE06's charge +5 the passivant has left the vacancy's neighbours, and bonds only to O222 and O248. The vacancy has itself moved or spread, so that charge's energies and levels include a rearrangement, which the bare defect's may lack. In HSE06's charge +4 the passivated vacancy has moved or spread, by the test that the bare one has. Such a charge's energies and levels include that rearrangement. Bare: In r²SCAN charge +2 lies 0.21 eV lower, by its relaxation alone, once the defect has moved to a site nearby, which isn't counted here. Bare: In r²SCAN charge +1 lies 0.44 eV lower, by its relaxation alone, once the defect has moved to a site nearby, which isn't counted here. With the passivant: In HSE06 these atoms have left their sites in the clean stack, by up to 2.0 Å: in charge +5, Ga4, Zn34, O118 and O228; in charge +4, N274, Zn34, O118 and O228; in charge +3, N274; in charge 0, Ga4. The energies and levels of such a charge include that rearrangement. With the passivant: In charge 0 the atoms ended in different forms in HSE06 and r²SCAN, so part of their difference is one of structure. With the passivant: In HSE06's charge +5, +4, +3 and +2 the stack has rebonded well beyond the defect, and an atom over 5 Å away has moved by over 1 Å. Its energy and levels include that rearrangement. ", "HSE06": 1.25, "HISS": 1.68, "TASK": 0.32, "r²SCAN": 0.35}, {"member": "at a depth of 6.4 Å (O90, which was bonded to two Zn, one Ga and one In)", "note": "In HSE06's charge +5 the passivant has left the vacancy's neighbours, and bonds only to O88 and O112. The stack's own O88 lies within 1.2 Å of the vacant site, so that charge's energies and levels aren't those of an open vacancy. Bare: In charge +2 and +1 the atoms ended in different forms in HSE06 and r²SCAN, so part of their difference is one of structure. With the passivant: In HSE06 these atoms have left their sites in the clean stack, by up to 2.8 Å: in charge +5, Zn64 and O88; in charge +4, N274 and O88; in charge +3, +2 and +1, O88. The energies and levels of such a charge include that rearrangement. With the passivant: In charge +5 and +4 the atoms ended in different forms in HSE06 and r²SCAN, so part of their difference is one of structure. With the passivant: In HSE06's charge +5 and +4 the stack has rebonded well beyond the defect, and an atom over 5 Å away has moved by over 1 Å. Its energy and levels include that rearrangement. ", "TASK": 0.45, "r²SCAN": 0.55}]}, {"quantity": "the level 0/−1 with the passivant, in eV over the valence edge of amorphous InGaZn₄O₇", "methods_and_checks": ["Plane-wave PAW DFT, with waves that fade out about a cutoff of 510 eV and end at 561, the one k-point (¼, ¼, ¼) and 0.01 eV of Gaussian smearing. The meta-GGA r²SCAN and the screened hybrid HSE06 each relaxed all the atoms, at a fixed lattice. The learned potential PET-MAD proposed the forms. Each defect is in its lowest held charge, and a group such as OH is whole unless a note says otherwise. A layer's band edges are calculated apart, in the same functional on a k-mesh, and lined up by the potential at its inner atoms. They are the bulk material's, and lack a thin layer's confinement, though a monolayer's are those of the lone sheet. A crystal's have r²SCAN's shift from spin–orbit coupling, which nothing else has, and a glass's lie in the tails of its bands. Against 10 measured activation energies of H₂'s reaction with dangling bonds and of the H's loss, with zero-point terms, HSE06 was 0.35 eV off on average (16% of their size). That missed our marks, but beat predicting no change between like cases. The others' mean misses were: HISS 0.36 eV (17%), r²SCAN 0.39 eV (18%). At the Si and Ge of a channel, its barriers counted from H₂ in the gas were on average 0.33 eV too low (21%), and its energies to free an H atom 0.48 eV too high (18%). Some of the measured barriers count from H₂ dissolved in the oxide, which could move that first error by 0.1 eV (6%) either way. Those are all in Si, SiGe, SiC or SiO₂, and no other material's, passivant's or step's energy was checked. r²SCAN's anharmonic X–H stretches were on average 2.6% from 12 measured ones, some of them on free surfaces. That failed our check, as it did no better between like cases than predicting no change. Against 10 measured levels of dangling bonds at Si and SiC under SiO₂, HSE06 was 0.58 eV off on average (28% of the gap). That failed our check, as it did no better between like cases than predicting no change. On Si its +1/0 levels were on average 0.31 eV too low (28%), and its 0/−1 levels 0.13 eV too high (12%). On SiC those of a C adatom over a second-layer C, which may not be the measured centre, were 2.01 eV too high (62%). Against 46 measured levels of main-group defects in bulk crystals, placed in the middle of such stacks' channels, HSE06 gave a value for 43, and was 0.13 eV off on average (7% of the gap). That missed our marks, but beat predicting no change between like cases. Against 24 measured levels of transition metals placed likewise, HSE06 was 0.18 eV off on average (13% of the gap). That passed our check. Against 9 measured levels in insulators, which are less surely assigned, HSE06 gave a value for 7, and was 0.54 eV off on average (8% of the insulator's calculated gap), mostly too low. That missed our marks, but beat predicting no change between like cases. Against 36 measured valence offsets at insulators, HSE06 was 0.73 eV off on average (36% of their size), mostly too low. That missed our marks, but beat predicting no change between like cases. HSE06's isotropic hyperfine couplings were a median of 22% from 9 measured ones. That missed our marks, but beat predicting no change between like cases."], "members": [{"member": "at a depth of -0.2 Å (O215, which was bonded to two Zn, one Al and one Ga)", "note": "In HSE06 these two charges are never the lowest together. In HSE06's charge +5 the passivant has left the vacancy's neighbours, and bonds only to O222 and O248. The vacancy has itself moved or spread, so that charge's energies and levels include a rearrangement, which the bare defect's may lack. In HSE06's charge +4 the passivated vacancy has moved or spread, by the test that the bare one has. Such a charge's energies and levels include that rearrangement. Bare: In r²SCAN charge +2 lies 0.21 eV lower, by its relaxation alone, once the defect has moved to a site nearby, which isn't counted here. Bare: In r²SCAN charge +1 lies 0.44 eV lower, by its relaxation alone, once the defect has moved to a site nearby, which isn't counted here. With the passivant: In HSE06 these atoms have left their sites in the clean stack, by up to 2.0 Å: in charge +5, Ga4, Zn34, O118 and O228; in charge +4, N274, Zn34, O118 and O228; in charge +3, N274; in charge 0, Ga4. The energies and levels of such a charge include that rearrangement. With the passivant: In charge 0 the atoms ended in different forms in HSE06 and r²SCAN, so part of their difference is one of structure. With the passivant: In HSE06's charge +5, +4, +3 and +2 the stack has rebonded well beyond the defect, and an atom over 5 Å away has moved by over 1 Å. Its energy and levels include that rearrangement. ", "HSE06": 1.25, "HISS": 1.81, "TASK": 0.42, "r²SCAN": 0.55}, {"member": "at a depth of 1.0 Å (O248, which was bonded to two Ga, one Al and one Zn)", "note": "In HSE06's charge +5 the passivant has left the vacancy's neighbours, and bonds only to O203 and O114. The vacancy has itself moved or spread, so that charge's energies and levels include a rearrangement, which the bare defect's may lack. Bare: In charge 0 the atoms ended in different forms in HSE06 and r²SCAN, so part of their difference is one of structure. With the passivant: In HSE06 these atoms have left their sites in the clean stack, by up to 3.2 Å: in charge +5, +4, +3, +2 and +1, Al185 and O203. The energies and levels of such a charge include that rearrangement. ", "HSE06": 1.27, "HISS": 1.79, "TASK": 0.42, "r²SCAN": 0.57}, {"member": "at a depth of 2.2 Å (O123, which was bonded to four Zn)", "note": "With the passivant: In HSE06 these atoms have left their sites in the clean stack, by up to 3.4 Å: in charge +5 and +4, Zn61, O111, O122 and Al163; in charge +3 and +2, Zn61 and O122. The energies and levels of such a charge include that rearrangement. With the passivant: In HSE06's charge +5, +4 and +3 the stack has rebonded well beyond the defect, and an atom over 5 Å away has moved by over 1 Å. Its energy and levels include that rearrangement. ", "HSE06": 1.79, "HISS": 2.35, "TASK": 1.13, "r²SCAN": 1.04}, {"member": "at a depth of 6.4 Å (O90, which was bonded to two Zn, one Ga and one In)", "note": "In HSE06 these two charges are never the lowest together. In HSE06's charge +5 the passivant has left the vacancy's neighbours, and bonds only to O88 and O112. The stack's own O88 lies within 1.2 Å of the vacant site, so that charge's energies and levels aren't those of an open vacancy. Bare: In charge +2 and +1 the atoms ended in different forms in HSE06 and r²SCAN, so part of their difference is one of structure. With the passivant: In HSE06 these atoms have left their sites in the clean stack, by up to 2.8 Å: in charge +5, Zn64 and O88; in charge +4, N274 and O88; in charge +3, +2 and +1, O88. The energies and levels of such a charge include that rearrangement. With the passivant: In charge +5 and +4 the atoms ended in different forms in HSE06 and r²SCAN, so part of their difference is one of structure. With the passivant: In HSE06's charge +5 and +4 the stack has rebonded well beyond the defect, and an atom over 5 Å away has moved by over 1 Å. Its energy and levels include that rearrangement. ", "HISS": 1.45, "r²SCAN": 0.29}]}, {"quantity": "the level +5/+2 with the passivant, in eV over the valence edge of amorphous InGaZn₄O₇", "methods_and_checks": ["Plane-wave PAW DFT, with waves that fade out about a cutoff of 510 eV and end at 561, the one k-point (¼, ¼, ¼) and 0.01 eV of Gaussian smearing. The meta-GGA r²SCAN and the screened hybrid HSE06 each relaxed all the atoms, at a fixed lattice. The learned potential PET-MAD proposed the forms. Each defect is in its lowest held charge, and a group such as OH is whole unless a note says otherwise. A layer's band edges are calculated apart, in the same functional on a k-mesh, and lined up by the potential at its inner atoms. They are the bulk material's, and lack a thin layer's confinement, though a monolayer's are those of the lone sheet. A crystal's have r²SCAN's shift from spin–orbit coupling, which nothing else has, and a glass's lie in the tails of its bands. Against 10 measured activation energies of H₂'s reaction with dangling bonds and of the H's loss, with zero-point terms, HSE06 was 0.35 eV off on average (16% of their size). That missed our marks, but beat predicting no change between like cases. The others' mean misses were: HISS 0.36 eV (17%), r²SCAN 0.39 eV (18%). At the Si and Ge of a channel, its barriers counted from H₂ in the gas were on average 0.33 eV too low (21%), and its energies to free an H atom 0.48 eV too high (18%). Some of the measured barriers count from H₂ dissolved in the oxide, which could move that first error by 0.1 eV (6%) either way. Those are all in Si, SiGe, SiC or SiO₂, and no other material's, passivant's or step's energy was checked. r²SCAN's anharmonic X–H stretches were on average 2.6% from 12 measured ones, some of them on free surfaces. That failed our check, as it did no better between like cases than predicting no change. Against 10 measured levels of dangling bonds at Si and SiC under SiO₂, HSE06 was 0.58 eV off on average (28% of the gap). That failed our check, as it did no better between like cases than predicting no change. On Si its +1/0 levels were on average 0.31 eV too low (28%), and its 0/−1 levels 0.13 eV too high (12%). On SiC those of a C adatom over a second-layer C, which may not be the measured centre, were 2.01 eV too high (62%). Against 46 measured levels of main-group defects in bulk crystals, placed in the middle of such stacks' channels, HSE06 gave a value for 43, and was 0.13 eV off on average (7% of the gap). That missed our marks, but beat predicting no change between like cases. Against 24 measured levels of transition metals placed likewise, HSE06 was 0.18 eV off on average (13% of the gap). That passed our check. Against 9 measured levels in insulators, which are less surely assigned, HSE06 gave a value for 7, and was 0.54 eV off on average (8% of the insulator's calculated gap), mostly too low. That missed our marks, but beat predicting no change between like cases. Against 36 measured valence offsets at insulators, HSE06 was 0.73 eV off on average (36% of their size), mostly too low. That missed our marks, but beat predicting no change between like cases. HSE06's isotropic hyperfine couplings were a median of 22% from 9 measured ones. That missed our marks, but beat predicting no change between like cases."], "members": [{"member": "at a depth of 1.0 Å (O248, which was bonded to two Ga, one Al and one Zn)", "note": "In HSE06's charge +5 the passivant has left the vacancy's neighbours, and bonds only to O203 and O114. The vacancy has itself moved or spread, so that charge's energies and levels include a rearrangement, which the bare defect's may lack. Bare: In charge 0 the atoms ended in different forms in HSE06 and r²SCAN, so part of their difference is one of structure. With the passivant: In HSE06 these atoms have left their sites in the clean stack, by up to 3.2 Å: in charge +5, +4, +3, +2 and +1, Al185 and O203. The energies and levels of such a charge include that rearrangement. "}, {"member": "at a depth of 6.4 Å (O90, which was bonded to two Zn, one Ga and one In)", "note": "In HSE06's charge +5 the passivant has left the vacancy's neighbours, and bonds only to O88 and O112. The stack's own O88 lies within 1.2 Å of the vacant site, so that charge's energies and levels aren't those of an open vacancy. Bare: In charge +2 and +1 the atoms ended in different forms in HSE06 and r²SCAN, so part of their difference is one of structure. With the passivant: In HSE06 these atoms have left their sites in the clean stack, by up to 2.8 Å: in charge +5, Zn64 and O88; in charge +4, N274 and O88; in charge +3, +2 and +1, O88. The energies and levels of such a charge include that rearrangement. With the passivant: In charge +5 and +4 the atoms ended in different forms in HSE06 and r²SCAN, so part of their difference is one of structure. With the passivant: In HSE06's charge +5 and +4 the stack has rebonded well beyond the defect, and an atom over 5 Å away has moved by over 1 Å. Its energy and levels include that rearrangement. "}]}, {"quantity": "the level +2/0 with the passivant, in eV over the valence edge of amorphous InGaZn₄O₇", "methods_and_checks": ["Plane-wave PAW DFT, with waves that fade out about a cutoff of 510 eV and end at 561, the one k-point (¼, ¼, ¼) and 0.01 eV of Gaussian smearing. The meta-GGA r²SCAN and the screened hybrid HSE06 each relaxed all the atoms, at a fixed lattice. The learned potential PET-MAD proposed the forms. Each defect is in its lowest held charge, and a group such as OH is whole unless a note says otherwise. A layer's band edges are calculated apart, in the same functional on a k-mesh, and lined up by the potential at its inner atoms. They are the bulk material's, and lack a thin layer's confinement, though a monolayer's are those of the lone sheet. A crystal's have r²SCAN's shift from spin–orbit coupling, which nothing else has, and a glass's lie in the tails of its bands. Against 10 measured activation energies of H₂'s reaction with dangling bonds and of the H's loss, with zero-point terms, HSE06 was 0.35 eV off on average (16% of their size). That missed our marks, but beat predicting no change between like cases. The others' mean misses were: HISS 0.36 eV (17%), r²SCAN 0.39 eV (18%). At the Si and Ge of a channel, its barriers counted from H₂ in the gas were on average 0.33 eV too low (21%), and its energies to free an H atom 0.48 eV too high (18%). Some of the measured barriers count from H₂ dissolved in the oxide, which could move that first error by 0.1 eV (6%) either way. Those are all in Si, SiGe, SiC or SiO₂, and no other material's, passivant's or step's energy was checked. r²SCAN's anharmonic X–H stretches were on average 2.6% from 12 measured ones, some of them on free surfaces. That failed our check, as it did no better between like cases than predicting no change. Against 10 measured levels of dangling bonds at Si and SiC under SiO₂, HSE06 was 0.58 eV off on average (28% of the gap). That failed our check, as it did no better between like cases than predicting no change. On Si its +1/0 levels were on average 0.31 eV too low (28%), and its 0/−1 levels 0.13 eV too high (12%). On SiC those of a C adatom over a second-layer C, which may not be the measured centre, were 2.01 eV too high (62%). Against 46 measured levels of main-group defects in bulk crystals, placed in the middle of such stacks' channels, HSE06 gave a value for 43, and was 0.13 eV off on average (7% of the gap). That missed our marks, but beat predicting no change between like cases. Against 24 measured levels of transition metals placed likewise, HSE06 was 0.18 eV off on average (13% of the gap). That passed our check. Against 9 measured levels in insulators, which are less surely assigned, HSE06 gave a value for 7, and was 0.54 eV off on average (8% of the insulator's calculated gap), mostly too low. That missed our marks, but beat predicting no change between like cases. Against 36 measured valence offsets at insulators, HSE06 was 0.73 eV off on average (36% of their size), mostly too low. That missed our marks, but beat predicting no change between like cases. HSE06's isotropic hyperfine couplings were a median of 22% from 9 measured ones. That missed our marks, but beat predicting no change between like cases."], "members": [{"member": "at a depth of 1.0 Å (O248, which was bonded to two Ga, one Al and one Zn)", "note": "In HSE06's charge +5 the passivant has left the vacancy's neighbours, and bonds only to O203 and O114. The vacancy has itself moved or spread, so that charge's energies and levels include a rearrangement, which the bare defect's may lack. Bare: In charge 0 the atoms ended in different forms in HSE06 and r²SCAN, so part of their difference is one of structure. With the passivant: In HSE06 these atoms have left their sites in the clean stack, by up to 3.2 Å: in charge +5, +4, +3, +2 and +1, Al185 and O203. The energies and levels of such a charge include that rearrangement. ", "r²SCAN": 0.23}, {"member": "at a depth of 2.2 Å (O123, which was bonded to four Zn)", "note": "With the passivant: In HSE06 these atoms have left their sites in the clean stack, by up to 3.4 Å: in charge +5 and +4, Zn61, O111, O122 and Al163; in charge +3 and +2, Zn61 and O122. The energies and levels of such a charge include that rearrangement. With the passivant: In HSE06's charge +5, +4 and +3 the stack has rebonded well beyond the defect, and an atom over 5 Å away has moved by over 1 Å. Its energy and levels include that rearrangement. ", "TASK": 0.12, "r²SCAN": 0.29}]}]}